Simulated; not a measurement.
{"material": "amorphous Hf₀.₅Sc₀.₅O₁.₂₇N₀.₃₂ on GaN", "family": "amorphous insulators on GaN and silicon carbide", "design": {"channel": "GaN", "host": "Sc", "guest": "Hf", "share": 0.5, "nitrogen": 0.2}, "what": "one periodic stack of amorphous Hf₀.₅Sc₀.₅O₁.₂₇N₀.₃₂ and GaN(0001), with two interfaces", "formula": "Ga120Hf21Sc21H18N135O60", "method": "Quenched from the melt with the learned potential PET-MAD, and partly relaxed in r²SCAN with the channel's inner planes held. The barriers use this stack's line-up, HSE06 edges for the channel, and dielectric-dependent PBE0 edges for the vibrating glass. The channel is two mirrored halves, whose backs are capped with hydrogen and face each other across a gap.", "check_against_measurements": {"summary": "Barriers for holes were compared with 18 photoemission values from three groups, mostly of simple oxides on GaN. A change of insulator within one group's values was 0.63 eV off, against 1.03 eV for predicting no change, but among the metal oxides alone it was hardly better than predicting no change. Barriers for electrons failed the same check (1.6 eV off, no better than no change), and oxynitrides, the interface's own dipole and the other properties are unchecked.", "properties": {"barrier for holes": {"bar": "missed, with an error in a change of 0.63 eV, where 0.5 was allowed and predicting no change gives 1.03", "least_change_taken_as_resolved": "0.65 eV"}}, "failed": {"barrier for electrons": "an error in a change of 1.63 eV, against a bar of 0.50 and 1.60 for predicting no change"}}, "known_limit": "Against 12 measured cases on GaN and SiC, ten of this method's conduction edges were within about 0.8 eV, as often high as low. MgO's was about 3 eV too low, and that of an oxide of Al and Ti 1.5 eV too high. So a change in the barrier for electrons between insulators was no better than predicting none.", "caveats": ["By our own rule, a cell is partly crystallised if its cations' strongest Bragg peak is over half a perfect crystal's. Glassy ones have 0.15 to 0.4 of it, and some lie between.", "The hybrid's gaps of these glasses can miss those of real films by about 2 eV either way. Silica's is 9.9 eV against a measured 8.9 (Afanas'ev and Stesmans, 2000), and MgO's barriers on GaN are 2.3 eV for holes and 0.1 for electrons, against a measured 1.2 and 2.8 (Supardan and colleagues, 2019)."], "against_photoemission": "This very pair wasn't compared. In the check's HfO₂ on GaN, the barrier for holes is 0.31 eV above the median of 2 series of measurements (whose values span 1.3 eV). Nitrogen moves the valence edge, and this design may miss by another amount.", "quench_ps": 13.8, "partly_crystallised": false, "strongest_bragg_peak_of_the_cations": 0.265, "barriers_ev": {"electrons": 1.185, "holes": 0.376}, "r2scan_gap_at_one_k_point_ev": 2.244, "largest_force_left_ev_angstrom": 0.094, "structure_from_learned_potential": {"lattice_angstrom": [[9.567, 5.524, 0.0], [-9.567, 5.524, 0.0], [0.0, 0.0, 44.602]], "sites_fractional": [["Ga", 0.9921, 0.5001, 0.6281], ["Ga", 0.1606, 0.8336, 0.6289], ["Ga", 0.9959, 0.0003, 0.6298], ["Ga", 0.1637, 0.334, 0.6289], ["Ga", 0.3289, 0.6682, 0.629], ["Ga", 0.3324, 0.1694, 0.6275], ["Ga", 0.4976, 0.5016, 0.6276], ["Ga", 0.6646, 0.8365, 0.6296], ["Ga", 0.4964, 0.9989, 0.629], ["Ga", 0.6649, 0.3345, 0.6277], ["Ga", 0.8294, 0.668, 0.6279], ["Ga", 0.8304, 0.1644, 0.6303], ["N", 0.161, 0.6668, 0.615], ["N", 0.3303, 0.9997, 0.615], ["N", 0.1661, 0.1699, 0.6146], ["N", 0.3288, 0.5017, 0.6151], ["N", 0.4945, 0.8329, 0.615], ["N", 0.4989, 0.3349, 0.6141], ["N", 0.6623, 0.6689, 0.6137], ["N", 0.8314, 0.0016, 0.6144], ["N", 0.6642, 0.1647, 0.6153], ["N", 0.8288, 0.4995, 0.6137], ["N", 0.9979, 0.8357, 0.6142], ["N", 0.9959, 0.3332, 0.6156], ["Ga", 0.1662, 0.667, 0.5709], ["Ga", 0.3329, 0.9996, 0.5708], ["Ga", 0.1661, 0.1669, 0.5708], ["Ga", 0.3326, 0.5001, 0.5708], ["Ga", 0.4999, 0.8332, 0.571], ["Ga", 0.5, 0.3336, 0.5704], ["Ga", 0.6665, 0.6675, 0.5706], ["Ga", 0.8334, 0.0003, 0.571], ["Ga", 0.6668, 0.1659, 0.571], ["Ga", 0.8327, 0.5, 0.5702], ["Ga", 0.9999, 0.834, 0.5708], ["Ga", 0.9991, 0.3328, 0.5711], ["N", 0.0, 0.5, 0.5565], ["N", 0.1667, 0.8333, 0.5565], ["N", 0.0, 0.0, 0.5565], ["N", 0.1667, 0.3333, 0.5565], ["N", 0.3333, 0.6667, 0.5565], ["N", 0.3333, 0.1667, 0.5565], ["N", 0.5, 0.5, 0.5565], ["N", 0.6667, 0.8333, 0.5565], ["N", 0.5, 0.0, 0.5565], ["N", 0.6667, 0.3333, 0.5565], ["N", 0.8333, 0.6667, 0.5565], ["N", 0.8333, 0.1667, 0.5565], ["Ga", 0.0, 0.5, 0.5126], ["Ga", 0.1667, 0.8333, 0.5126], ["Ga", 0.0, 0.0, 0.5126], ["Ga", 0.1667, 0.3333, 0.5126], ["Ga", 0.3333, 0.6667, 0.5126], ["Ga", 0.3333, 0.1667, 0.5126], ["Ga", 0.5, 0.5, 0.5126], ["Ga", 0.6667, 0.8333, 0.5126], ["Ga", 0.5, 0.0, 0.5126], ["Ga", 0.6667, 0.3333, 0.5126], ["Ga", 0.8333, 0.6667, 0.5126], ["Ga", 0.8333, 0.1667, 0.5126], ["N", 0.1667, 0.6667, 0.4983], ["N", 0.3333, 1.0, 0.4983], ["N", 0.1667, 0.1667, 0.4983], ["N", 0.3333, 0.5, 0.4983], ["N", 0.5, 0.8333, 0.4983], ["N", 0.5, 0.3333, 0.4983], ["N", 0.6667, 0.6667, 0.4983], ["N", 0.8333, 1.0, 0.4983], ["N", 0.6667, 0.1667, 0.4983], ["N", 0.8333, 0.5, 0.4983], ["N", 0.0, 0.8333, 0.4983], ["N", 1.0, 0.3333, 0.4983], ["Ga", 0.1667, 0.6667, 0.4544], ["Ga", 0.3333, 1.0, 0.4544], ["Ga", 0.1667, 0.1667, 0.4544], ["Ga", 0.3333, 0.5, 0.4544], ["Ga", 0.5, 0.8333, 0.4544], ["Ga", 0.5, 0.3333, 0.4544], ["Ga", 0.6667, 0.6667, 0.4544], ["Ga", 0.8333, 1.0, 0.4544], ["Ga", 0.6667, 0.1667, 0.4544], ["Ga", 0.8333, 0.5, 0.4544], ["Ga", 0.0, 0.8333, 0.4544], ["Ga", 1.0, 0.3333, 0.4544], ["N", 0.0, 0.5, 0.44], ["N", 0.1667, 0.8333, 0.44], ["N", 0.0, 0.0, 0.44], ["N", 0.1667, 0.3333, 0.44], ["N", 0.3333, 0.6667, 0.44], ["N", 0.3333, 0.1667, 0.44], ["N", 0.5, 0.5, 0.44], ["N", 0.6667, 0.8333, 0.44], ["N", 0.5, 0.0, 0.44], ["N", 0.6667, 0.3333, 0.44], ["N", 0.8333, 0.6667, 0.44], ["N", 0.8333, 0.1667, 0.44], ["Ga", 0.0, 0.5, 0.3961], ["Ga", 0.1667, 0.8333, 0.3961], ["Ga", 0.0, 0.0, 0.3961], ["Ga", 0.1667, 0.3333, 0.3961], ["Ga", 0.3333, 0.6667, 0.3961], ["Ga", 0.3333, 0.1667, 0.3961], ["Ga", 0.5, 0.5, 0.3961], ["Ga", 0.6667, 0.8333, 0.3961], ["Ga", 0.5, 0.0, 0.3961], ["Ga", 0.6667, 0.3333, 0.3961], ["Ga", 0.8333, 0.6667, 0.3961], ["Ga", 0.8333, 0.1667, 0.3961], ["N", 0.1667, 0.6667, 0.3818], ["N", 0.3333, 1.0, 0.3818], ["N", 0.1667, 0.1667, 0.3818], ["N", 0.3333, 0.5, 0.3818], ["N", 0.5, 0.8333, 0.3818], ["N", 0.5, 0.3333, 0.3818], ["N", 0.6667, 0.6667, 0.3818], ["N", 0.8333, 1.0, 0.3818], ["N", 0.6667, 0.1667, 0.3818], ["N", 0.8333, 0.5, 0.3818], ["N", 0.0, 0.8333, 0.3818], ["N", 1.0, 0.3333, 0.3818], ["H", 0.3333, 1.0, 0.3589], ["H", 0.1667, 0.1667, 0.3589], ["H", 0.3333, 0.5, 0.3589], ["H", 0.5, 0.8333, 0.3589], ["H", 0.6667, 0.6667, 0.3589], ["H", 0.6667, 0.1667, 0.3589], ["H", 0.8333, 0.5, 0.3589], ["H", 0.0, 0.8333, 0.3589], ["H", 1.0, 0.3333, 0.3589], ["Ga", 0.0031, 0.5004, 0.9983], ["Ga", 0.1703, 0.836, 0.0025], ["Ga", 0.0019, 0.0018, 0.9993], ["Ga", 0.1695, 0.3353, 0.9973], ["Ga", 0.3335, 0.6676, 0.0016], ["Ga", 0.3362, 0.1715, 0.9988], ["Ga", 0.5031, 0.5026, 0.0003], ["Ga", 0.6676, 0.8355, 0.0012], ["Ga", 0.5039, 0.9996, 0.001], ["Ga", 0.6662, 0.3342, 0.9973], ["Ga", 0.8361, 0.6677, 0.0005], ["Ga", 0.8375, 0.1701, 1.0], ["N", 0.1654, 0.6662, 0.0146], ["N", 0.3379, 0.0051, 0.0144], ["N", 0.1681, 0.1686, 0.0136], ["N", 0.335, 0.5004, 0.014], ["N", 0.5007, 0.8326, 0.0154], ["N", 0.5033, 0.3355, 0.014], ["N", 0.6702, 0.6695, 0.0145], ["N", 0.8356, 0.0021, 0.0141], ["N", 0.6691, 0.1699, 0.0134], ["N", 0.8349, 0.4989, 0.0127], ["N", 0.0015, 0.8357, 0.0145], ["N", 0.0044, 0.3359, 0.0138], ["Ga", 0.1659, 0.6658, 0.0585], ["Ga", 0.3344, 0.0015, 0.0583], ["Ga", 0.1672, 0.1674, 0.0576], ["Ga", 0.333, 0.4992, 0.058], ["Ga", 0.5001, 0.8332, 0.0588], ["Ga", 0.5007, 0.3334, 0.0578], ["Ga", 0.667, 0.6669, 0.0583], ["Ga", 0.834, 0.0006, 0.0581], ["Ga", 0.6672, 0.1679, 0.0577], ["Ga", 0.8336, 0.4993, 0.0574], ["Ga", 0.9999, 0.8341, 0.0584], ["Ga", 0.0012, 0.3337, 0.0577], ["N", 0.0, 0.5, 0.0726], ["N", 0.1667, 0.8333, 0.0726], ["N", 0.0, 0.0, 0.0726], ["N", 0.1667, 0.3333, 0.0726], ["N", 0.3333, 0.6667, 0.0726], ["N", 0.3333, 0.1667, 0.0726], ["N", 0.5, 0.5, 0.0726], ["N", 0.6667, 0.8333, 0.0726], ["N", 0.5, 0.0, 0.0726], ["N", 0.6667, 0.3333, 0.0726], ["N", 0.8333, 0.6667, 0.0726], ["N", 0.8333, 0.1667, 0.0726], ["Ga", 0.0, 0.5, 0.1165], ["Ga", 0.1667, 0.8333, 0.1165], ["Ga", 0.0, 0.0, 0.1165], ["Ga", 0.1667, 0.3333, 0.1165], ["Ga", 0.3333, 0.6667, 0.1165], ["Ga", 0.3333, 0.1667, 0.1165], ["Ga", 0.5, 0.5, 0.1165], ["Ga", 0.6667, 0.8333, 0.1165], ["Ga", 0.5, 0.0, 0.1165], ["Ga", 0.6667, 0.3333, 0.1165], ["Ga", 0.8333, 0.6667, 0.1165], ["Ga", 0.8333, 0.1667, 0.1165], ["N", 0.1667, 0.6667, 0.1308], ["N", 0.3333, 1.0, 0.1308], ["N", 0.1667, 0.1667, 0.1308], ["N", 0.3333, 0.5, 0.1308], ["N", 0.5, 0.8333, 0.1308], ["N", 0.5, 0.3333, 0.1308], ["N", 0.6667, 0.6667, 0.1308], ["N", 0.8333, 1.0, 0.1308], ["N", 0.6667, 0.1667, 0.1308], ["N", 0.8333, 0.5, 0.1308], ["N", 0.0, 0.8333, 0.1308], ["N", 1.0, 0.3333, 0.1308], ["Ga", 0.1667, 0.6667, 0.1747], ["Ga", 0.3333, 1.0, 0.1747], ["Ga", 0.1667, 0.1667, 0.1747], ["Ga", 0.3333, 0.5, 0.1747], ["Ga", 0.5, 0.8333, 0.1747], ["Ga", 0.5, 0.3333, 0.1747], ["Ga", 0.6667, 0.6667, 0.1747], ["Ga", 0.8333, 1.0, 0.1747], ["Ga", 0.6667, 0.1667, 0.1747], ["Ga", 0.8333, 0.5, 0.1747], ["Ga", 0.0, 0.8333, 0.1747], ["Ga", 1.0, 0.3333, 0.1747], ["N", 0.0, 0.5, 0.189], ["N", 0.1667, 0.8333, 0.189], ["N", 0.0, 0.0, 0.189], ["N", 0.1667, 0.3333, 0.189], ["N", 0.3333, 0.6667, 0.189], ["N", 0.3333, 0.1667, 0.189], ["N", 0.5, 0.5, 0.189], ["N", 0.6667, 0.8333, 0.189], ["N", 0.5, 0.0, 0.189], ["N", 0.6667, 0.3333, 0.189], ["N", 0.8333, 0.6667, 0.189], ["N", 0.8333, 0.1667, 0.189], ["Ga", 0.0, 0.5, 0.2329], ["Ga", 0.1667, 0.8333, 0.2329], ["Ga", 0.0, 0.0, 0.2329], ["Ga", 0.1667, 0.3333, 0.2329], ["Ga", 0.3333, 0.6667, 0.2329], ["Ga", 0.3333, 0.1667, 0.2329], ["Ga", 0.5, 0.5, 0.2329], ["Ga", 0.6667, 0.8333, 0.2329], ["Ga", 0.5, 0.0, 0.2329], ["Ga", 0.6667, 0.3333, 0.2329], ["Ga", 0.8333, 0.6667, 0.2329], ["Ga", 0.8333, 0.1667, 0.2329], ["N", 0.1667, 0.6667, 0.2473], ["N", 0.3333, 1.0, 0.2473], ["N", 0.1667, 0.1667, 0.2473], ["N", 0.3333, 0.5, 0.2473], ["N", 0.5, 0.8333, 0.2473], ["N", 0.5, 0.3333, 0.2473], ["N", 0.6667, 0.6667, 0.2473], ["N", 0.8333, 1.0, 0.2473], ["N", 0.6667, 0.1667, 0.2473], ["N", 0.8333, 0.5, 0.2473], ["N", 0.0, 0.8333, 0.2473], ["N", 1.0, 0.3333, 0.2473], ["H", 0.3333, 1.0, 0.2701], ["H", 0.1667, 0.1667, 0.2701], ["H", 0.3333, 0.5, 0.2701], ["H", 0.5, 0.8333, 0.2701], ["H", 0.6667, 0.6667, 0.2701], ["H", 0.6667, 0.1667, 0.2701], ["H", 0.8333, 0.5, 0.2701], ["H", 0.0, 0.8333, 0.2701], ["H", 1.0, 0.3333, 0.2701], ["O", 0.5293, 0.2398, 0.8957], ["O", 0.7541, 0.144, 0.9048], ["O", 0.1611, 0.3523, 0.672], ["Sc", 0.4963, 0.001, 0.7583], ["Hf", 0.734, 0.9602, 0.8241], ["Sc", 0.3439, 0.0062, 0.94], ["N", 0.838, 0.5023, 0.7279], ["O", 0.9729, 0.3891, 0.843], ["Hf", 0.0065, 0.1682, 0.6975], ["O", 0.9763, 0.4956, 0.6709], ["N", 0.126, 0.9778, 0.8462], ["N", 0.4053, 0.0411, 0.8459], ["Hf", 0.6641, 0.5179, 0.7447], ["Hf", 0.6764, 0.4606, 0.8697], ["N", 0.3974, 0.9157, 0.9042], ["O", 0.8508, 0.0512, 0.7281], ["O", 0.6615, 0.3129, 0.6694], ["Sc", 0.0031, 0.5765, 0.763], ["O", 0.0337, 0.4016, 0.9004], ["N", 0.3425, 0.1847, 0.9558], ["O", 0.5832, 0.5689, 0.8418], ["O", 0.4674, 0.6551, 0.7887], ["O", 0.1635, 0.8421, 0.6716], ["N", 0.6573, 0.8442, 0.6714], ["Hf", 0.9609, 0.9546, 0.8719], ["O", 0.1467, 0.0244, 0.78], ["O", 0.0092, 0.4887, 0.9559], ["Hf", 0.1694, 0.1745, 0.9324], ["Hf", 0.6647, 0.683, 0.689], ["Hf", 0.8646, 0.2007, 0.761], ["O", 0.4938, 0.5042, 0.6691], ["O", 0.2617, 0.4866, 0.7252], ["O", 0.4384, 0.1283, 0.7827], ["Sc", 0.2291, 0.8743, 0.8751], ["N", 0.1792, 0.3416, 0.9544], ["O", 0.8379, 0.1728, 0.9585], ["Hf", 0.5011, 0.3558, 0.9305], ["Sc", 0.0799, 0.4058, 0.8055], ["Hf", 0.1399, 0.5056, 0.6953], ["N", 0.9302, 0.0916, 0.8442], ["O", 0.703, 0.1224, 0.8463], ["O", 1.0, 0.0035, 0.9567], ["Sc", 0.2606, 0.9617, 0.8098], ["Sc", 0.3147, 0.1828, 0.7559], ["Hf", 0.9473, 0.6866, 0.7025], ["N", 0.0178, 0.2159, 0.7851], ["O", 0.7758, 0.8221, 0.8504], ["O", 0.6784, 0.067, 0.7856], ["O", 0.8471, 0.6812, 0.9585], ["O", 0.1702, 0.9869, 0.9096], ["N", 0.0177, 0.033, 0.6709], ["O", 0.1751, 0.8507, 0.9608], ["O", 0.1417, 0.6683, 0.7201], ["Sc", 0.1691, 0.0191, 0.6922], ["Sc", 0.3678, 0.3963, 0.7041], ["O", 0.4887, 0.9726, 0.9599], ["O", 0.297, 0.6705, 0.6713], ["Sc", 0.6882, 0.6857, 0.9352], ["O", 0.1918, 0.1887, 0.7188], ["O", 0.6458, 0.5344, 0.788], ["O", 0.9051, 0.3861, 0.7798], ["O", 0.8334, 0.1676, 0.6731], ["Sc", 0.095, 0.1215, 0.8138], ["Sc", 0.8318, 0.3337, 0.9329], ["O", 0.1783, 0.5931, 0.7833], ["Hf", 0.9369, 0.8641, 0.7584], ["Sc", 0.817, 0.0161, 0.9326], ["Sc", 0.5473, 0.6802, 0.8746], ["Hf", 0.4179, 0.6484, 0.7463], ["O", 0.3626, 0.8671, 0.7895], ["O", 0.8192, 0.8806, 0.793], ["O", 0.487, 0.9952, 0.6726], ["O", 0.0669, 0.8778, 0.7246], ["Sc", 0.996, 0.552, 0.8689], ["Sc", 0.7816, 0.6854, 0.8172], ["Sc", 0.5584, 0.0773, 0.8822], ["O", 0.0641, 0.7102, 0.9], ["O", 0.5311, 0.8149, 0.8397], ["O", 0.6609, 0.8395, 0.959], ["Hf", 0.4325, 0.4607, 0.8094], ["O", 0.635, 0.8383, 0.9051], ["N", 0.5288, 0.5776, 0.7254], ["O", 0.2902, 0.2666, 0.828], ["O", 0.4959, 0.3179, 0.7242], ["O", 0.9459, 0.7157, 0.7818], ["O", 0.5566, 0.3198, 0.838], ["O", 0.3171, 0.2833, 0.9011], ["O", 0.1949, 0.7215, 0.8443], ["Hf", 0.5046, 0.18, 0.6956], ["O", 0.365, 0.3654, 0.7702], ["O", 0.9791, 0.3354, 0.7204], ["N", 0.6044, 0.5396, 0.9016], ["O", 0.3533, 0.0175, 0.7223], ["O", 0.6552, 0.1618, 0.7227], ["Hf", 0.3386, 0.7084, 0.8171], ["O", 0.5321, 0.5152, 0.9592], ["Sc", 0.3545, 0.1961, 0.8624], ["Hf", 0.9052, 0.2269, 0.872], ["Hf", 0.468, 0.8098, 0.9307], ["O", 0.8137, 0.4222, 0.8919], ["O", 0.3494, 0.1726, 0.6698], ["Hf", 0.0161, 0.8051, 0.9322], ["Sc", 0.5738, 0.1678, 0.8185], ["O", 0.8709, 0.8311, 0.9096], ["O", 0.3206, 0.668, 0.9599], ["O", 0.8526, 0.5959, 0.8469], ["O", 0.6646, 0.3369, 0.9541], ["O", 0.9888, 0.1171, 0.902], ["O", 0.2835, 0.505, 0.8269], ["Hf", 0.1838, 0.5002, 0.9324], ["Hf", 0.3217, 0.8345, 0.6992], ["N", 0.7982, 0.7242, 0.7282], ["Sc", 0.8189, 0.3452, 0.6986], ["Sc", 0.6688, 0.9887, 0.699], ["N", 0.4744, 0.8423, 0.7279], ["O", 0.3651, 0.6259, 0.9049], ["N", 0.8206, 0.6633, 0.6691]]}, "structure_after_r2scan": {"lattice_angstrom": [[9.567, 5.524, 0.0], [-9.567, 5.524, 0.0], [0.0, 0.0, 44.602]], "sites_fractional": [["Ga", 0.9939, 0.4985, 0.6286], ["Ga", 0.1623, 0.832, 0.6293], ["Ga", 0.9977, 0.9989, 0.6302], ["Ga", 0.1654, 0.3325, 0.6292], ["Ga", 0.3303, 0.6665, 0.6293], ["Ga", 0.3341, 0.1681, 0.6281], ["Ga", 0.499, 0.4998, 0.628], ["Ga", 0.6663, 0.8348, 0.6301], ["Ga", 0.4978, 0.9971, 0.6293], ["Ga", 0.6665, 0.3325, 0.6281], ["Ga", 0.8317, 0.6665, 0.6284], ["Ga", 0.832, 0.1628, 0.6306], ["N", 0.1625, 0.6652, 0.6151], ["N", 0.3319, 0.9986, 0.6152], ["N", 0.1682, 0.169, 0.6147], ["N", 0.3305, 0.5003, 0.6152], ["N", 0.496, 0.8315, 0.6151], ["N", 0.5006, 0.3334, 0.6144], ["N", 0.6639, 0.6671, 0.614], ["N", 0.8328, 0.0003, 0.6146], ["N", 0.6654, 0.163, 0.6154], ["N", 0.8304, 0.4977, 0.6139], ["N", 0.9997, 0.8343, 0.6143], ["N", 0.9976, 0.3319, 0.6157], ["Ga", 0.1661, 0.6667, 0.5711], ["Ga", 0.3332, 0.9996, 0.5711], ["Ga", 0.1665, 0.1668, 0.5711], ["Ga", 0.3328, 0.5001, 0.5711], ["Ga", 0.4999, 0.8331, 0.5712], ["Ga", 0.5003, 0.3335, 0.5706], ["Ga", 0.6666, 0.6674, 0.5709], ["Ga", 0.8334, 0.0001, 0.5712], ["Ga", 0.6669, 0.1658, 0.5712], ["Ga", 0.833, 0.5, 0.5705], ["Ga", 0.0001, 0.8339, 0.571], ["Ga", 0.9993, 0.3327, 0.5714], ["N", 0.0, 0.5, 0.5565], ["N", 0.1667, 0.8333, 0.5565], ["N", 0.0, 0.0, 0.5565], ["N", 0.1667, 0.3333, 0.5565], ["N", 0.3333, 0.6667, 0.5565], ["N", 0.3333, 0.1667, 0.5565], ["N", 0.5, 0.5, 0.5565], ["N", 0.6667, 0.8333, 0.5565], ["N", 0.5, 0.0, 0.5565], ["N", 0.6667, 0.3333, 0.5565], ["N", 0.8333, 0.6667, 0.5565], ["N", 0.8333, 0.1667, 0.5565], ["Ga", 0.0, 0.5, 0.5126], ["Ga", 0.1667, 0.8333, 0.5126], ["Ga", 0.0, 0.0, 0.5126], ["Ga", 0.1667, 0.3333, 0.5126], ["Ga", 0.3333, 0.6667, 0.5126], ["Ga", 0.3333, 0.1667, 0.5126], ["Ga", 0.5, 0.5, 0.5126], ["Ga", 0.6667, 0.8333, 0.5126], ["Ga", 0.5, 0.0, 0.5126], ["Ga", 0.6667, 0.3333, 0.5126], ["Ga", 0.8333, 0.6667, 0.5126], ["Ga", 0.8333, 0.1667, 0.5126], ["N", 0.1667, 0.6667, 0.4983], ["N", 0.3333, 1.0, 0.4983], ["N", 0.1667, 0.1667, 0.4983], ["N", 0.3333, 0.5, 0.4983], ["N", 0.5, 0.8333, 0.4983], ["N", 0.5, 0.3333, 0.4983], ["N", 0.6667, 0.6667, 0.4983], ["N", 0.8333, 1.0, 0.4983], ["N", 0.6667, 0.1667, 0.4983], ["N", 0.8333, 0.5, 0.4983], ["N", 0.0, 0.8333, 0.4983], ["N", 1.0, 0.3333, 0.4983], ["Ga", 0.1667, 0.6667, 0.4544], ["Ga", 0.3333, 1.0, 0.4544], ["Ga", 0.1667, 0.1667, 0.4544], ["Ga", 0.3333, 0.5, 0.4544], ["Ga", 0.5, 0.8333, 0.4544], ["Ga", 0.5, 0.3333, 0.4544], ["Ga", 0.6667, 0.6667, 0.4544], ["Ga", 0.8333, 1.0, 0.4544], ["Ga", 0.6667, 0.1667, 0.4544], ["Ga", 0.8333, 0.5, 0.4544], ["Ga", 0.0, 0.8333, 0.4544], ["Ga", 1.0, 0.3333, 0.4544], ["N", 0.0, 0.5, 0.44], ["N", 0.1667, 0.8333, 0.44], ["N", 0.0, 0.0, 0.44], ["N", 0.1667, 0.3333, 0.44], ["N", 0.3333, 0.6667, 0.44], ["N", 0.3333, 0.1667, 0.44], ["N", 0.5, 0.5, 0.44], ["N", 0.6667, 0.8333, 0.44], ["N", 0.5, 0.0, 0.44], ["N", 0.6667, 0.3333, 0.44], ["N", 0.8333, 0.6667, 0.44], ["N", 0.8333, 0.1667, 0.44], ["Ga", 0.0, 0.5, 0.3961], ["Ga", 0.1667, 0.8333, 0.3961], ["Ga", 0.0, 0.0, 0.3961], ["Ga", 0.1667, 0.3333, 0.3961], ["Ga", 0.3333, 0.6667, 0.3961], ["Ga", 0.3333, 0.1667, 0.3961], ["Ga", 0.5, 0.5, 0.3961], ["Ga", 0.6667, 0.8333, 0.3961], ["Ga", 0.5, 0.0, 0.3961], ["Ga", 0.6667, 0.3333, 0.3961], ["Ga", 0.8333, 0.6667, 0.3961], ["Ga", 0.8333, 0.1667, 0.3961], ["N", 0.1667, 0.6667, 0.3818], ["N", 0.3333, 1.0, 0.3818], ["N", 0.1667, 0.1667, 0.3818], ["N", 0.3333, 0.5, 0.3818], ["N", 0.5, 0.8333, 0.3818], ["N", 0.5, 0.3333, 0.3818], ["N", 0.6667, 0.6667, 0.3818], ["N", 0.8333, 1.0, 0.3818], ["N", 0.6667, 0.1667, 0.3818], ["N", 0.8333, 0.5, 0.3818], ["N", 0.0, 0.8333, 0.3818], ["N", 1.0, 0.3333, 0.3818], ["H", 0.3333, 1.0, 0.3589], ["H", 0.1667, 0.1667, 0.3589], ["H", 0.3333, 0.5, 0.3589], ["H", 0.5, 0.8333, 0.3589], ["H", 0.6667, 0.6667, 0.3589], ["H", 0.6667, 0.1667, 0.3589], ["H", 0.8333, 0.5, 0.3589], ["H", 0.0, 0.8333, 0.3589], ["H", 1.0, 0.3333, 0.3589], ["Ga", 0.003, 0.4994, 0.9984], ["Ga", 0.1687, 0.8346, 0.0029], ["Ga", 0.0013, 0.0015, 0.9995], ["Ga", 0.1697, 0.3345, 0.9973], ["Ga", 0.3331, 0.6667, 0.0016], ["Ga", 0.3361, 0.1706, 0.9989], ["Ga", 0.5034, 0.5019, 0.0003], ["Ga", 0.6674, 0.8347, 0.0015], ["Ga", 0.5026, 0.9978, 0.0013], ["Ga", 0.6663, 0.3332, 0.9972], ["Ga", 0.836, 0.6667, 0.0007], ["Ga", 0.8369, 0.1693, 0.0003], ["N", 0.1653, 0.6654, 0.0148], ["N", 0.3369, 0.0034, 0.0146], ["N", 0.1681, 0.1681, 0.0138], ["N", 0.3355, 0.5, 0.014], ["N", 0.5003, 0.8313, 0.0156], ["N", 0.5038, 0.335, 0.0141], ["N", 0.6704, 0.6688, 0.0146], ["N", 0.8352, 0.0016, 0.0144], ["N", 0.6682, 0.1687, 0.0136], ["N", 0.8348, 0.498, 0.0129], ["N", 0.0007, 0.8352, 0.0147], ["N", 0.0045, 0.3353, 0.014], ["Ga", 0.1658, 0.6657, 0.0584], ["Ga", 0.3343, 0.0015, 0.0583], ["Ga", 0.167, 0.1674, 0.0575], ["Ga", 0.3332, 0.4991, 0.0578], ["Ga", 0.5, 0.833, 0.0589], ["Ga", 0.5008, 0.3333, 0.0577], ["Ga", 0.667, 0.6668, 0.0583], ["Ga", 0.834, 0.0006, 0.0581], ["Ga", 0.6671, 0.1678, 0.0577], ["Ga", 0.8334, 0.499, 0.0573], ["Ga", 0.9996, 0.834, 0.0584], ["Ga", 0.0014, 0.3339, 0.0576], ["N", 0.0, 0.5, 0.0726], ["N", 0.1667, 0.8333, 0.0726], ["N", 0.0, 0.0, 0.0726], ["N", 0.1667, 0.3333, 0.0726], ["N", 0.3333, 0.6667, 0.0726], ["N", 0.3333, 0.1667, 0.0726], ["N", 0.5, 0.5, 0.0726], ["N", 0.6667, 0.8333, 0.0726], ["N", 0.5, 0.0, 0.0726], ["N", 0.6667, 0.3333, 0.0726], ["N", 0.8333, 0.6667, 0.0726], ["N", 0.8333, 0.1667, 0.0726], ["Ga", 0.0, 0.5, 0.1165], ["Ga", 0.1667, 0.8333, 0.1165], ["Ga", 0.0, 0.0, 0.1165], ["Ga", 0.1667, 0.3333, 0.1165], ["Ga", 0.3333, 0.6667, 0.1165], ["Ga", 0.3333, 0.1667, 0.1165], ["Ga", 0.5, 0.5, 0.1165], ["Ga", 0.6667, 0.8333, 0.1165], ["Ga", 0.5, 0.0, 0.1165], ["Ga", 0.6667, 0.3333, 0.1165], ["Ga", 0.8333, 0.6667, 0.1165], ["Ga", 0.8333, 0.1667, 0.1165], ["N", 0.1667, 0.6667, 0.1308], ["N", 0.3333, 1.0, 0.1308], ["N", 0.1667, 0.1667, 0.1308], ["N", 0.3333, 0.5, 0.1308], ["N", 0.5, 0.8333, 0.1308], ["N", 0.5, 0.3333, 0.1308], ["N", 0.6667, 0.6667, 0.1308], ["N", 0.8333, 1.0, 0.1308], ["N", 0.6667, 0.1667, 0.1308], ["N", 0.8333, 0.5, 0.1308], ["N", 0.0, 0.8333, 0.1308], ["N", 1.0, 0.3333, 0.1308], ["Ga", 0.1667, 0.6667, 0.1747], ["Ga", 0.3333, 1.0, 0.1747], ["Ga", 0.1667, 0.1667, 0.1747], ["Ga", 0.3333, 0.5, 0.1747], ["Ga", 0.5, 0.8333, 0.1747], ["Ga", 0.5, 0.3333, 0.1747], ["Ga", 0.6667, 0.6667, 0.1747], ["Ga", 0.8333, 1.0, 0.1747], ["Ga", 0.6667, 0.1667, 0.1747], ["Ga", 0.8333, 0.5, 0.1747], ["Ga", 0.0, 0.8333, 0.1747], ["Ga", 1.0, 0.3333, 0.1747], ["N", 0.0, 0.5, 0.189], ["N", 0.1667, 0.8333, 0.189], ["N", 0.0, 0.0, 0.189], ["N", 0.1667, 0.3333, 0.189], ["N", 0.3333, 0.6667, 0.189], ["N", 0.3333, 0.1667, 0.189], ["N", 0.5, 0.5, 0.189], ["N", 0.6667, 0.8333, 0.189], ["N", 0.5, 0.0, 0.189], ["N", 0.6667, 0.3333, 0.189], ["N", 0.8333, 0.6667, 0.189], ["N", 0.8333, 0.1667, 0.189], ["Ga", 0.0, 0.5, 0.2329], ["Ga", 0.1667, 0.8333, 0.2329], ["Ga", 0.0, 0.0, 0.2329], ["Ga", 0.1667, 0.3333, 0.2329], ["Ga", 0.3333, 0.6667, 0.2329], ["Ga", 0.3333, 0.1667, 0.2329], ["Ga", 0.5, 0.5, 0.2329], ["Ga", 0.6667, 0.8333, 0.2329], ["Ga", 0.5, 0.0, 0.2329], ["Ga", 0.6667, 0.3333, 0.2329], ["Ga", 0.8333, 0.6667, 0.2329], ["Ga", 0.8333, 0.1667, 0.2329], ["N", 0.1667, 0.6667, 0.2473], ["N", 0.3333, 1.0, 0.2473], ["N", 0.1667, 0.1667, 0.2473], ["N", 0.3333, 0.5, 0.2473], ["N", 0.5, 0.8333, 0.2473], ["N", 0.5, 0.3333, 0.2473], ["N", 0.6667, 0.6667, 0.2473], ["N", 0.8333, 1.0, 0.2473], ["N", 0.6667, 0.1667, 0.2473], ["N", 0.8333, 0.5, 0.2473], ["N", 0.0, 0.8333, 0.2473], ["N", 1.0, 0.3333, 0.2473], ["H", 0.3333, 1.0, 0.2701], ["H", 0.1667, 0.1667, 0.2701], ["H", 0.3333, 0.5, 0.2701], ["H", 0.5, 0.8333, 0.2701], ["H", 0.6667, 0.6667, 0.2701], ["H", 0.6667, 0.1667, 0.2701], ["H", 0.8333, 0.5, 0.2701], ["H", 0.0, 0.8333, 0.2701], ["H", 1.0, 0.3333, 0.2701], ["O", 0.5327, 0.2406, 0.8951], ["O", 0.7534, 0.1368, 0.9052], ["O", 0.1632, 0.3475, 0.6721], ["Sc", 0.499, 0.9942, 0.7588], ["Hf", 0.7346, 0.9537, 0.824], ["Sc", 0.3397, 0.9988, 0.9405], ["N", 0.8423, 0.4951, 0.7283], ["O", 0.9814, 0.3839, 0.8437], ["Hf", 0.009, 0.1625, 0.698], ["O", 0.9791, 0.4913, 0.6712], ["N", 0.1281, 0.9715, 0.8472], ["N", 0.4057, 0.0335, 0.8464], ["Hf", 0.6667, 0.5075, 0.7452], ["Hf", 0.6699, 0.4489, 0.8694], ["N", 0.3992, 0.9128, 0.9046], ["O", 0.8518, 0.0457, 0.7281], ["O", 0.6636, 0.3072, 0.6696], ["Sc", 0.0067, 0.5681, 0.7631], ["O", 0.028, 0.3889, 0.9019], ["N", 0.3418, 0.1793, 0.9562], ["O", 0.5835, 0.5608, 0.8422], ["O", 0.4695, 0.6446, 0.7893], ["O", 0.1654, 0.8374, 0.6718], ["N", 0.6609, 0.8384, 0.6718], ["Hf", 0.9597, 0.9466, 0.872], ["O", 0.147, 0.0126, 0.7812], ["O", 0.0098, 0.4864, 0.9563], ["Hf", 0.1676, 0.1698, 0.9325], ["Hf", 0.6669, 0.6762, 0.6894], ["Hf", 0.866, 0.1943, 0.7614], ["O", 0.4961, 0.4996, 0.6694], ["O", 0.2666, 0.4825, 0.7252], ["O", 0.4374, 0.1178, 0.7829], ["Sc", 0.2307, 0.8667, 0.8755], ["N", 0.1808, 0.3386, 0.9545], ["O", 0.8364, 0.1702, 0.959], ["Hf", 0.5016, 0.3513, 0.9306], ["Sc", 0.0843, 0.3979, 0.8057], ["Hf", 0.1423, 0.4998, 0.6958], ["N", 0.9293, 0.0819, 0.8446], ["O", 0.7046, 0.1182, 0.8464], ["O", 0.9969, 0.0054, 0.9574], ["Sc", 0.2564, 0.9443, 0.8106], ["Sc", 0.3142, 0.1703, 0.7562], ["Hf", 0.9505, 0.6817, 0.703], ["N", 0.0163, 0.2054, 0.7856], ["O", 0.7748, 0.814, 0.8507], ["O", 0.6801, 0.0588, 0.7859], ["O", 0.8479, 0.6781, 0.9589], ["O", 0.169, 0.9763, 0.9107], ["N", 0.0196, 0.0274, 0.6712], ["O", 0.1698, 0.8439, 0.9615], ["O", 0.1449, 0.6631, 0.7203], ["Sc", 0.1713, 0.0129, 0.6925], ["Sc", 0.3711, 0.3902, 0.7048], ["O", 0.4842, 0.965, 0.9606], ["O", 0.2985, 0.6654, 0.6714], ["Sc", 0.6887, 0.6832, 0.9351], ["O", 0.1929, 0.1822, 0.719], ["O", 0.6455, 0.522, 0.7883], ["O", 0.9094, 0.3787, 0.7806], ["O", 0.8362, 0.1629, 0.6731], ["Sc", 0.0954, 0.1126, 0.814], ["Sc", 0.8341, 0.3293, 0.9325], ["O", 0.1836, 0.5846, 0.783], ["Hf", 0.9384, 0.855, 0.7592], ["Sc", 0.819, 0.0135, 0.9333], ["Sc", 0.5471, 0.6735, 0.8746], ["Hf", 0.4218, 0.6421, 0.7469], ["O", 0.3666, 0.8589, 0.7897], ["O", 0.8172, 0.8702, 0.7932], ["O", 0.4893, 0.9897, 0.6727], ["O", 0.0698, 0.8738, 0.7253], ["Sc", 0.991, 0.5447, 0.8677], ["Sc", 0.7792, 0.6761, 0.8173], ["Sc", 0.5603, 0.0753, 0.8824], ["O", 0.0674, 0.6982, 0.8999], ["O", 0.5324, 0.8088, 0.84], ["O", 0.662, 0.8376, 0.9596], ["Hf", 0.4334, 0.4496, 0.8099], ["O", 0.6349, 0.8283, 0.9058], ["N", 0.5321, 0.5699, 0.7264], ["O", 0.2852, 0.2592, 0.829], ["O", 0.4989, 0.311, 0.7249], ["O", 0.9468, 0.7059, 0.7823], ["O", 0.549, 0.3114, 0.8369], ["O", 0.3157, 0.2749, 0.9014], ["O", 0.1961, 0.7232, 0.8423], ["Hf", 0.5073, 0.1739, 0.696], ["O", 0.362, 0.3512, 0.771], ["O", 0.9828, 0.3305, 0.7207], ["N", 0.6056, 0.5346, 0.9017], ["O", 0.3549, 0.0117, 0.7223], ["O", 0.658, 0.1569, 0.7227], ["Hf", 0.3414, 0.7002, 0.8172], ["O", 0.5343, 0.5116, 0.9594], ["Sc", 0.348, 0.1845, 0.8625], ["Hf", 0.9043, 0.2191, 0.872], ["Hf", 0.4676, 0.8044, 0.9307], ["O", 0.8124, 0.4132, 0.8909], ["O", 0.3526, 0.1692, 0.6702], ["Hf", 0.0154, 0.7917, 0.9315], ["Sc", 0.5701, 0.1588, 0.8187], ["O", 0.8727, 0.8239, 0.9101], ["O", 0.3192, 0.6632, 0.9601], ["O", 0.8493, 0.5863, 0.8468], ["O", 0.6659, 0.3336, 0.9543], ["O", 0.9878, 0.1097, 0.9023], ["O", 0.2866, 0.4986, 0.8279], ["Hf", 0.1825, 0.4958, 0.9324], ["Hf", 0.3247, 0.8287, 0.6996], ["N", 0.8009, 0.7141, 0.7287], ["Sc", 0.8216, 0.3393, 0.6988], ["Sc", 0.6716, 0.9828, 0.6994], ["N", 0.4778, 0.8367, 0.728], ["O", 0.3639, 0.6217, 0.905], ["N", 0.8239, 0.6592, 0.6695]]}, "definitions": "The barrier for holes is the channel's valence edge less the insulator's, and that for electrons is the insulator's conduction edge less the channel's. By our own rule, the glass's valence edge passes over one filled level for every 20 anions, which in oxides usually puts it 0.2 to 0.7 eV under the highest, and with nitrogen can put it further. Its conduction edge passes over up to as many empty levels that are spread over fewer than ten atoms.", "run_times": ["r²SCAN and HSE06 on the channel's crystal (4 atoms): 11 s on 16 vCPUs (Intel Xeon).", "melt, quench and vibrations of the glass with PET-MAD, 6 runs (104 atoms): 1,824 to 4,767 s each on 4 vCPUs (AMD EPYC).", "r²SCAN relaxation of the glass in the DFT code, 6 runs (104 atoms): 201 to 849 s each on 16 vCPUs (AMD EPYC, Intel Xeon).", "levels of the glass in the DFT code, once with HSE06 and twice with dielectric-dependent PBE0, 6 runs (104 atoms): 426 to 971 s each on 16 vCPUs (AMD EPYC, Intel Xeon).", "melt and quench of the insulator on the channel with PET-MAD, 10 runs (285 atoms): 771 to 1,840 s each on 16 vCPUs (AMD EPYC, Intel Xeon).", "r²SCAN relaxation of the stack in the DFT code, 10 runs (375 atoms): 482 to 1,210 s each on 16 vCPUs (AMD EPYC, Intel Xeon)."]}